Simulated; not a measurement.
{"formula": "Fe10AlB3", "space_group": "Fm-3m", "property": "orbital make-up of the electronic states", "method": {"name": "r²SCAN, with Löwdin's projections of the states", "program": "our DFT code", "known_error": "In our tests on 61 crystals, our DFT code and VASP agreed within 0.05 eV on a centre and 1 point on a share nine times in ten, but another choice of orbitals often changes a share by 10 to 60% of itself, and typically moves a centre by 0.1 eV, or by 0.3 for an early metal's d and 0.7 for a metal's p."}, "notes": ["Our DFT code projects the states on free atoms' orbitals, made orthogonal by Löwdin's method, and our own script averages over energy, so counts and shares are approximate.", "A shell's centre is the mean energy of the middle 80% of its filled states, over all its element's atoms, and its marks are the means around their 10% and 90% points. Its count includes its share of the bonds, so a formally empty shell has one too.", "Energies are from the Fermi level, and states are counted down to −12 eV, or −17 for Al 3p and B 2p. A shell may have gaps between its marks, so its centre is a mean and needn't be a level. Weight in a distant band can pull a mark far out, and the centre too.", "Densities of states are of both spins, and are converged to about 5%, except beside narrow peaks and in dips. Those at the Fermi level are averaged over about 0.1 eV, so beside a steep edge they take in its tail.", "The rest of the states lies in shells that aren't named, such as most elements' outer s, or in no orbital, as between the atoms. Most metals' empty p shells aren't projected on, so their neighbours' counts and shares take in part of that weight.", "The remaining notes are on the crystal's structure and ground state.", "r²SCAN puts the magnetic metals Cr, Fe and Co too low in energy beside many of their compounds, so one that has been made can seem unstable, most of all where that element is among its competing phases.", "r²SCAN can give a metal moments that are too large, or that the real one lacks, and can choose the wrong order."], "values": {"filled_shells": {"Fe 3d": {"electrons_per_atom": 6.7, "centre_eV": -2.82, "lower_mark_eV": -5.1, "upper_mark_eV": -1.1}, "Al 3p": {"electrons_per_atom": 2.7, "centre_eV": -3.73, "lower_mark_eV": -6.6, "upper_mark_eV": -1.0}, "B 2p": {"electrons_per_atom": 2.9, "centre_eV": -4.38, "lower_mark_eV": -6.5, "upper_mark_eV": -1.7}}, "states_at_the_fermi_level_per_eV_per_atom": 0.44, "mean_states_per_eV_per_atom_in_ranges_from_the_fermi_level": {"−1.5 to 0 eV": 0.71, "−0.3 to 0 eV": 0.4, "0 to 0.3 eV": 0.58, "0 to 1.5 eV": 0.73}, "shares_at_the_fermi_level_percent": {"Fe 3d": 73, "B 2p": 11, "Al 3p": 5, "the rest": 11}, "states_at_the_fermi_level_per_eV_per_atom_of_its_element": {"Fe 3d": 0.45, "Al 3p": 0.34, "B 2p": 0.22}}, "structure": {"cell": {"a": 10.638}, "sites": [["Fe", "32f", 0.3852, 0.3852, 0.3852], ["Fe", "48h", 0, 0.1697, 0.1697], ["Al", "8c", 0.25, 0.25, 0.25], ["B", "24e", 0.2735, 0, 0]], "relaxed_in": "r²SCAN", "starting_structure": "a calculated one from the Alexandria database"}, "ground_state": {"method": "r²SCAN", "program": "our DFT code", "energy_above_hull_meV_per_atom": 90, "magnetic_order": "ferromagnetic"}, "notes_on_the_results": {"notes": ["Within 1.5 eV of the Fermi level the density of states, per eV and atom and averaged over about 0.1 eV, is highest (1.85) at the lower end of that range. Within 1.5 eV of the Fermi level it is lowest (0.34) at −0.10 eV."]}, "run_times": {"this_property": ["Our DFT code, r²SCAN single point with density of states (28 atoms, 6×6×6 k-mesh, 11×11×11 k-mesh for the density of states, spin-polarised): 74 s on 16 vCPUs (AMD EPYC)."]}}